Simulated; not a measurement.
{"formula": "Pd8Sb2As", "space_group": "C2/m", "property": "Bader charges", "method": {"name": "r²SCAN, with Bader's analysis of the density", "program": "our DFT code", "known_error": "In our tests on over 100 crystals, our DFT code's and VASP's mean charges of an element differed by 0.01 e in the median, and by about 0.3 e at most, in perchlorates, where our DFT code's match a calculation with all the electrons."}, "notes": ["Sites are numbered by element in the order of the structure's list, and are given only where an element's atoms differ by 0.05 e or more.", "A Bader charge is not an oxidation state: in a salt it's usually smaller, and in an alloy it also counts how the atoms share the space.", "Our own script averages the atoms' charges, and gives any maximum of the density on a bond between two like atoms of a non-metal or metalloid to those atoms.", "Electrons between the atoms, as in an electride, count as an atom's unless the density has a maximum there.", "The values leave out spin–orbit coupling."], "values": {"mean_charges_e": {"Pd": -0.17, "Sb": 0.61, "As": 0.16}, "charges_of_unlike_sites_e": {"Pd1": -0.18, "Pd2": -0.2, "Pd3": -0.17, "Pd4": -0.14}, "mean_basin_volumes_Å3": {"Pd": 16.6, "Sb": 17.2, "As": 14.3}}, "structure": {"cell": {"a": 14.514, "b": 4.32, "c": 6.224, "beta": 111.7}, "sites": [["Pd", "4i", 0.0928, 0, 0.4264], ["Pd", "4i", 0.1608, 0, 0.9383], ["Pd", "4i", 0.3075, 0, 0.7303], ["Pd", "4i", 0.4777, 0, 0.2025], ["Sb", "4i", 0.323, 0, 0.3231], ["As", "2a", 0, 0, 0]], "relaxed_in": "r²SCAN", "starting_structure": "a calculated one from the Alexandria database"}, "ground_state": {"method": "r²SCAN", "program": "our DFT code", "energy_above_hull_meV_per_atom": 26, "magnetic_order": "none"}, "run_times": {"this_property": ["Our DFT code, r²SCAN single point with Bader charges (11 atoms, 512 k-points): 23 s on 16 vCPUs (AMD EPYC)."]}}